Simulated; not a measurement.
{"formula": "CaY2Pt2", "space_group": "P4/mbm", "property": "electric field gradients and quadrupole couplings", "method": {"name": "r²SCAN", "program": "dft", "known_error": "These runs use's own PAW data, which differ from the ground state's."}, "notes": ["The gradients are for atoms at rest. Vzz is the tensor's principal value of largest size. A coupling is the size of eQVzz/h, for the isotope's tabulated quadrupole moment Q (Stone, IAEA, INDC(NDS)-0833, 2021).", "Spin–orbit coupling is left out, which can move the gradients at and beside Pt. In our tests it moved some heavy elements' by next to nothing, and Bi's in Bi₂Se₃ by over half.", "We haven't compared a gradient at Pt with measurement, so the known error doesn't cover it."], "caution": "Some of these results are doubtful; see the notes after them.", "values": {"sites": {"Ca": {"Vzz_1e21_V_per_m2": 2.99, "asymmetry": 0.0, "isotope": "43Ca", "quadrupole_coupling_size_MHz": 2.95, "highest_NQR_line_MHz": 0.632}, "Y": {"Vzz_1e21_V_per_m2": 6.07, "asymmetry": 0.26}, "Pt": {"Vzz_1e21_V_per_m2": -12.1, "asymmetry": 0.69, "Vzz_axis": "at right angles to c (towards a neighbouring Pt)"}}}, "structure": {"cell": {"a": 7.845, "c": 3.878}, "sites": [["Ca", "2a", 0, 0, 0], ["Y", "4h", 0.1558, 0.6558, 0.5], ["Pt", "4g", 0.3622, 0.8622, 0]], "relaxed_in": "r²SCAN", "starting_structure": "a calculated one from the Alexandria database"}, "ground_state": {"method": "r²SCAN", "program": "dft", "energy_above_hull_meV_per_atom": 40, "magnetic_order": "none"}, "notes_on_the_results": {"notes": ["By Löwdin's projections in the DFT code, Pt's d orbitals hold 9.10 electrons, and dxy + dx²−y² − (dxz + dyz)/2 − dz² is +0.02, with z along the axis of Vzz. These counts move charge from anions to cations, so they compare only between sites with like neighbours, and to about 0.03 electron. A positive imbalance makes Vzz more positive, but uneven p orbitals, which aren't counted, often outweigh it.", "The gradient at Pt is what is left of large parts that cancel.", "At Ca and Y, a coarser mesh of k-points may change the gradient by up to a quarter, or by 0.04 × 10²¹ V/m² where it is small."]}, "run_times": {"this_property": ["r²SCAN single point with electric field gradients (10 atoms, 1,664 k-points): 1.9 min on 4 vCPUs (Intel Xeon).", "r²SCAN single point with electric field gradients on a coarser k-mesh as a check (10 atoms, 784 k-points): 64 s on 4 vCPUs (Intel Xeon).", "r²SCAN single point (10 atoms, 400 k-points): 24 s on 4 vCPUs (AMD EPYC).", "Together these used 13 vCPU-minutes."]}}